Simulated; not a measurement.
{"formula": "La2YSb3", "space_group": "Immm", "property": "band gap", "method": {"name": "HSE06, without phonons or spin–orbit coupling, but for the values that name the coupling", "program": "dft", "known_error": "In our tests HSE06 closed several narrow gaps, of up to 0.3 eV, and an optical one of 0.75 eV. A zero can also be false where the real crystal has a lower symmetry."}, "caution": "The crystal's structure or ground state is in some doubt; see the notes after the results.", "structure": {"cell": {"a": 4.535, "b": 6.434, "c": 13.597}, "sites": [["La", "4i", 0, 0, 0.3319], ["Y", "2a", 0, 0, 0], ["Sb", "2d", 0.5, 0, 0.5], ["Sb", "4j", 0.5, 0, 0.1595]], "relaxed_in": "r²SCAN+rVV10", "starting_structure": "a calculated one from the Alexandria database"}, "values": {"band_gap_eV": 0.0, "band_gap_with_spin_orbit_eV": 0.0}, "ground_state": {"method": "r²SCAN+rVV10", "program": "dft", "energy_above_hull_meV_per_atom": 16, "band_gap_eV": 0.0, "band_gap_with_spin_orbit_eV": 0.0, "magnetic_order": "none"}, "notes_on_the_results": {"notes": ["The valence and conduction bands overlap, by at least 0.48 eV.", "When HSE06 is made self-consistent with spin–orbit coupling, any gap is still under 0.05 eV.", "The remaining notes are on the crystal's structure and ground state.", "Another structure of this formula, one from OQMD in space group P-3m1, lies 9 meV per atom below the crystal."]}, "run_times": {"this_property": ["HSE06 single point with band energies (6 atoms, 72 k-points, bands at 2 k-points): 14 s on 16 vCPUs (AMD EPYC).", "HSE06+SOC single point (6 atoms, 72 k-points): 1.9 min on 16 vCPUs (AMD EPYC).", "Together these used 34 vCPU-minutes."]}}